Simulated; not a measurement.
{"formula": "CuCo4GaS8", "space_group": "F-43m", "property": "relaxed structure and formation energy", "method": {"name": "r²SCAN", "program": "dft", "known_error": "On compounds other than oxides and halides in our tests, it missed measured formation enthalpies by 0.06 eV per atom and volumes by 1.6% on average. Its competing phases and elements may have used any of our builds. Put on one zero, their energies agreed within 0.13 meV per atom in nine of ten, but about one magnetic run in fifty ended in another state."}, "notes": ["A learned potential took the relaxation's first steps, and DFT finished it. No distortion of lower symmetry was looked for, except any that an order of spins or orbitals brings, so the crystal may be unstable against one.", "The hull is built from a list of measured and predicted phases of these elements, in the same method. Most of those were relaxed by a learned potential and then loosely by DFT, which in a few left the potential's cell as it was.", "In our tests the cohesive energies of 22 transition metals missed by 0.4 eV per atom on average, and a compound carries its elements' errors in proportion.", "A label such as S1 counts that element's sites, in the structure's order.", "Our list of phases has no other structure of this formula, so none was compared.", "r²SCAN puts Cu's and Ag's filled d levels too high, so such a compound's gap is typically 0.6 to 1.1 eV too narrow, and can close."], "values": {"formation_energy_eV_per_atom": -0.596, "energy_above_hull_meV_per_atom": 0, "cohesive_energy_eV_per_atom": 4.12, "band_gap_eV": 0.9, "gap_is_direct": false, "least_direct_gap_eV": 1.09, "density_g_per_cm3": 4.79, "volume_Å3_per_atom": 15.47, "magnetic_order": "none", "dimensions_of_bonding": 3, "is_polar": false, "nearest_neighbours_Å": {"Co–S": 2.23, "Cu–S": 2.29, "Ga–S": 2.29}, "neighbours": {"Cu": "4 S at 2.29 Å [CuS₄ tetrahedron]", "Co": "6 S (3 at 2.23 and 3 at 2.29 Å) [CoS₆ octahedron, angles 82 to 97°]", "Ga": "4 S at 2.29 Å [GaS₄ tetrahedron]", "S1": "1 Ga at 2.29 Å and 3 Co at 2.29 Å", "S2": "3 Co at 2.23 Å and 1 Cu at 2.29 Å"}, "shortest_distances_of_other_pairs_Å": {"Co–Co": 3.3, "Cu–Co": 3.94, "Co–Ga": 3.96}, "lowest_mixture_of_other_formulas": [{"formula": "CuCo5S8", "space_group": "F-43m", "share_of_atoms": 0.8, "formation_energy_eV_per_atom": -0.529, "structure_is_from": "the Materials Project"}, {"formula": "CuGa5S8", "space_group": "C2", "share_of_atoms": 0.2, "formation_energy_eV_per_atom": -0.787, "structure_is_by_analogy": true}], "energy_above_that_mixture_meV_per_atom": -15}, "structure": {"cell": {"a": 9.534}, "sites": [["Cu", "4a", 0, 0, 0], ["Co", "16e", 0.6277, 0.6277, 0.6277], ["Ga", "4c", 0.25, 0.25, 0.25], ["S", "16e", 0.3886, 0.3886, 0.3886], ["S", "16e", 0.8615, 0.8615, 0.8615]], "relaxed_in": "r²SCAN", "before_relaxation": {"source": "a guess, made by putting other elements into another crystal's structure, and relaxing or resizing it with learned potentials", "space_group": "F-43m", "cell": {"a": 9.532}, "sites": [["Cu", "4a", 0, 0, 0], ["Co", "16e", 0.6277, 0.6277, 0.6277], ["Ga", "4c", 0.25, 0.25, 0.25], ["S", "16e", 0.3882, 0.3882, 0.3882], ["S", "16e", 0.8615, 0.8615, 0.8615]]}}, "notes_on_the_results": {"notes": ["Through its 4 S, Cu shares corners with 12 Co. Through its 6 S, Co shares edges with 6 Co, and corners with 3 Cu and 3 Ga. Through its 4 S, Ga shares corners with 12 Co.", "The formation energy is relative to fcc Cu, ferromagnetic fcc Co (lower in r²SCAN than its usual form), α-Ga and orthorhombic S₈.", "The relaxed crystal is itself among the listed phases, one built by analogy with a form of CuGaCr₄S₈.", "No lower state came from starting with parallel or opposed spins.", "The band gap is indirect, from a point near k = (0.25, 0.25, 0) to a point near k = (0.99, 0.1, 0.1). The least direct gap lies at a point near k = (0.99, 0.19, 0.19). Here k is in the reciprocal axes of the conventional cell."]}, "run_times": {"relaxation_and_ground_state": ["The learned potential PET-OMat, first guess at the structure, which DFT may not use (14 atoms): 12 s on 4 vCPUs (AMD EPYC).", "r²SCAN single point, 7 runs (14 atoms): from 7 s (4×4×4 k-mesh, light settings) to 40 s (5×5×5 k-mesh, spin-polarised, light settings) on 4 vCPUs (AMD EPYC), summing to 2.2 min.", "r²SCAN single point, 3 runs (28 atoms, 64 k-points, spin-polarised, light settings): 29 to 38 s each on 16 vCPUs (AMD EPYC), summing to 98 s.", "r²SCAN relaxation (14 atoms, 5×5×5 k-mesh, 6 steps): 19 s on 4 vCPUs (AMD EPYC).", "r²SCAN single point with band energies, 3 runs (14 atoms, 5×5×5 k-mesh): from 16 s to 21 s (both of those: bands at 21 k-points) on 4 vCPUs (AMD EPYC), summing to 55 s.", "Together these used 41 vCPU-minutes."]}}